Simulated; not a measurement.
{"material": "amorphous Y₀.₉Ti₀.₁O₁.₅₅ on GaN", "family": "amorphous insulators on GaN and silicon carbide", "design": {"channel": "GaN", "host": "Y", "guest": "Ti", "share": 0.1, "nitrogen": 0}, "what": "one cell of amorphous Y₀.₉Ti₀.₁O₁.₅₅", "formula": "Ti4Y36O62", "method": "Quenched from the melt with the learned potential PET-MAD, which also gave the vibrations, and relaxed with its cell in r²SCAN (our DFT code). The gap with vibrations is from one snapshot, so its difference from the gap at rest is noisy. A gap is at Γ. It passes over one filled level for every 20 anions, and up to as many empty ones that are spread over fewer than ten atoms. The optical permittivity is from r²SCAN in VASP.", "check_against_measurements": {"summary": "Barriers for holes were compared with 18 photoemission values from three groups, mostly of simple oxides on GaN. A change of insulator within one group's values was 0.63 eV off, against 1.03 eV for predicting no change, but among the metal oxides alone it was hardly better than predicting no change. Barriers for electrons failed the same check (1.6 eV off, no better than no change), and oxynitrides, the interface's own dipole and the other properties are unchecked.", "properties": {"barrier for holes": {"bar": "missed, with an error in a change of 0.63 eV, where 0.5 was allowed and predicting no change gives 1.03", "least_change_taken_as_resolved": "0.65 eV"}}, "failed": {"barrier for electrons": "an error in a change of 1.63 eV, against a bar of 0.50 and 1.60 for predicting no change"}}, "known_limit": "Against 12 measured cases on GaN and SiC, ten of this method's conduction edges were within about 0.8 eV, as often high as low. MgO's was about 3 eV too low, and that of an oxide of Al and Ti 1.5 eV too high. So a change in the barrier for electrons between insulators was no better than predicting none.", "caveats": ["By our own rule, a cell is partly crystallised if its cations' strongest Bragg peak is over half a perfect crystal's. Glassy ones have 0.15 to 0.4 of it, and some lie between.", "The hybrid's gaps of these glasses can miss those of real films by about 2 eV either way. Silica's is 9.9 eV against a measured 8.9 (Afanas'ev and Stesmans, 2000), and MgO's barriers on GaN are 2.3 eV for holes and 0.1 for electrons, against a measured 1.2 and 2.8 (Supardan and colleagues, 2019)."], "quench_ps": 13.8, "partly_crystallised": false, "density_g_cm3": 4.865, "optical_permittivity_zz": 3.888, "gap_ev": {"r2scan": 4.027, "hse06": 5.154, "dielectric_dependent_pbe0": 6.157, "dielectric_dependent_pbe0_with_vibrations": 5.603}, "cations": {"Ti": {"anions_around": 5.25, "median_bond_angstrom": 1.912}, "Y": {"anions_around": 6.333, "median_bond_angstrom": 2.304}}, "largest_force_left_ev_angstrom": 0.03, "structure_from_learned_potential": {"lattice_angstrom": [[11.506, 0.0, 0.0], [0.0, 11.506, 0.0], [0.0, 0.0, 11.506]], "sites_fractional": [["Y", 0.1498, 0.2872, 0.4697], ["O", 0.2634, 0.3373, 0.8727], ["Y", 0.4154, 0.7679, 0.6068], ["O", 0.7556, 0.9053, 0.5475], ["Y", 0.8293, 0.2766, 0.8865], ["O", 0.4585, 0.7137, 0.1549], ["O", 0.8072, 0.5561, 0.2297], ["O", 0.1887, 0.6585, 0.2705], ["O", 0.8699, 0.322, 0.6791], ["Y", 0.1613, 0.9545, 0.5841], ["Ti", 0.6207, 0.7919, 0.8446], ["Y", 0.3665, 0.232, 0.1133], ["O", 0.3298, 0.8833, 0.9793], ["O", 0.806, 0.3808, 0.0504], ["Y", 0.6399, 0.9013, 0.3971], ["O", 0.2843, 0.8657, 0.7141], ["O", 0.2443, 0.1219, 0.5113], ["Y", 0.6561, 0.4148, 0.1806], ["Y", 0.7002, 0.0059, 0.693], ["O", 0.7789, 0.143, 0.5533], ["O", 0.7837, 0.3613, 0.3423], ["O", 0.1158, 0.0614, 0.9195], ["Y", 0.6502, 0.6901, 0.2013], ["Y", 0.1633, 0.2019, 0.793], ["Y", 0.4777, 0.4535, 0.4801], ["O", 0.9442, 0.2159, 0.2214], ["Y", 0.165, 0.9247, 0.0461], ["Y", 0.9414, 0.4069, 0.212], ["O", 0.5801, 0.5378, 0.3275], ["O", 0.9014, 0.5886, 0.5478], ["O", 0.0179, 0.2862, 0.9049], ["O", 0.2545, 0.7743, 0.4767], ["O", 0.8815, 0.0684, 0.0042], ["O", 0.4784, 0.0408, 0.4317], ["Y", 0.0434, 0.1761, 0.0691], ["Ti", 0.1456, 0.8288, 0.3144], ["O", 0.4958, 0.6957, 0.8482], ["Ti", 0.9172, 0.1767, 0.6294], ["Y", 0.9842, 0.4785, 0.6775], ["Y", 0.7574, 0.5411, 0.422], ["Y", 0.1056, 0.4588, 0.9621], ["O", 0.3154, 0.5243, 0.4114], ["Y", 0.9414, 0.7009, 0.2091], ["O", 0.6331, 0.8842, 0.1995], ["O", 0.6504, 0.4749, 0.5727], ["Y", 0.2327, 0.4491, 0.246], ["Y", 0.3743, 0.699, 0.3247], ["Y", 0.1538, 0.739, 0.7928], ["Y", 0.8927, 0.7781, 0.5317], ["O", 0.5502, 0.8778, 0.7196], ["O", 0.5384, 0.273, 0.2084], ["O", 0.2771, 0.2701, 0.3155], ["O", 0.2915, 0.8768, 0.2467], ["O", 0.1473, 0.5925, 0.6588], ["O", 0.9508, 0.5181, 0.8532], ["O", 0.2057, 0.0992, 0.142], ["O", 0.4353, 0.5842, 0.6325], ["O", 0.363, 0.437, 0.1115], ["O", 0.546, 0.2632, 0.4552], ["O", 0.7189, 0.6604, 0.8279], ["O", 0.0556, 0.828, 0.9212], ["O", 0.6234, 0.5589, 0.0569], ["Y", 0.42, 0.1573, 0.5749], ["Y", 0.7531, 0.9332, 0.0427], ["O", 0.2375, 0.5913, 0.8926], ["Y", 0.6731, 0.2912, 0.6208], ["O", 0.3325, 0.1217, 0.7455], ["O", 0.9929, 0.563, 0.09], ["Y", 0.4098, 0.9782, 0.8417], ["Y", 0.8175, 0.5773, 0.9826], ["O", 0.4555, 0.4611, 0.8577], ["O", 0.0183, 0.7437, 0.3928], ["O", 0.6598, 0.3489, 0.8041], ["O", 0.6835, 0.085, 0.3154], ["O", 0.0241, 0.8411, 0.6649], ["O", 0.045, 0.0842, 0.6816], ["O", 0.5677, 0.1433, 0.7023], ["O", 0.5048, 0.7764, 0.4401], ["O", 0.8376, 0.1172, 0.7691], ["O", 0.1376, 0.3518, 0.6504], ["Y", 0.4221, 0.583, 0.0006], ["Y", 0.9622, 0.9723, 0.8357], ["O", 0.7684, 0.8967, 0.8436], ["O", 0.1226, 0.9622, 0.3964], ["O", 0.0528, 0.856, 0.1884], ["O", 0.8051, 0.7531, 0.0823], ["Y", 0.2751, 0.0659, 0.3224], ["O", 0.4432, 0.1392, 0.9648], ["Y", 0.2953, 0.4743, 0.7338], ["Y", 0.1392, 0.6092, 0.4643], ["Y", 0.5901, 0.5355, 0.7548], ["Ti", 0.5451, 0.1566, 0.3238], ["O", 0.5751, 0.897, 0.9637], ["O", 0.7639, 0.7382, 0.3702], ["O", 0.4375, 0.0795, 0.2168], ["O", 0.4191, 0.3422, 0.6397], ["Y", 0.4544, 0.9072, 0.123], ["O", 0.0742, 0.4436, 0.3713], ["O", 0.113, 0.3576, 0.1223], ["Y", 0.4631, 0.2702, 0.8302], ["Y", 0.8381, 0.1846, 0.3642], ["O", 0.9856, 0.2036, 0.485]]}, "structure_after_r2scan": {"lattice_angstrom": [[11.424, 0.158, -0.185], [0.158, 11.442, 0.244], [-0.185, 0.244, 11.458]], "sites_fractional": [["Y", 0.1483, 0.2841, 0.4788], ["O", 0.2788, 0.3104, 0.9047], ["Y", 0.4048, 0.7652, 0.603], ["O", 0.7543, 0.9152, 0.5315], ["Y", 0.8279, 0.2594, 0.8974], ["O", 0.4603, 0.7247, 0.1543], ["O", 0.824, 0.5616, 0.2352], ["O", 0.1655, 0.6695, 0.2646], ["O", 0.87, 0.3259, 0.6852], ["Y", 0.151, 0.9513, 0.5846], ["Ti", 0.6276, 0.785, 0.8369], ["Y", 0.3526, 0.2348, 0.096], ["O", 0.3324, 0.8784, 0.9788], ["O", 0.8143, 0.3846, 0.0488], ["Y", 0.6256, 0.9026, 0.3912], ["O", 0.28, 0.8631, 0.7111], ["O", 0.2416, 0.1136, 0.5182], ["Y", 0.6599, 0.4125, 0.1796], ["Y", 0.7018, 0.0024, 0.6831], ["O", 0.7777, 0.1492, 0.5531], ["O", 0.7865, 0.3527, 0.3343], ["O", 0.1058, 0.058, 0.9265], ["Y", 0.6555, 0.6905, 0.2007], ["Y", 0.1674, 0.1966, 0.8036], ["Y", 0.4822, 0.4621, 0.4763], ["O", 0.949, 0.2062, 0.2271], ["Y", 0.1692, 0.9182, 0.0519], ["Y", 0.9463, 0.3995, 0.2144], ["O", 0.5898, 0.5298, 0.322], ["O", 0.9183, 0.5806, 0.5446], ["O", 0.0203, 0.2991, 0.9026], ["O", 0.2348, 0.786, 0.472], ["O", 0.8654, 0.0843, 0.0], ["O", 0.4718, 0.0495, 0.4335], ["Y", 0.0423, 0.1735, 0.0745], ["Ti", 0.126, 0.8502, 0.321], ["O", 0.4997, 0.6924, 0.8394], ["Ti", 0.9159, 0.1819, 0.6345], ["Y", 0.9947, 0.4724, 0.689], ["Y", 0.7669, 0.5313, 0.4229], ["Y", 0.1335, 0.4534, 0.9749], ["O", 0.3155, 0.5384, 0.4063], ["Y", 0.9662, 0.6954, 0.1979], ["O", 0.6416, 0.8893, 0.1934], ["O", 0.6548, 0.476, 0.5757], ["Y", 0.2327, 0.4487, 0.2542], ["Y", 0.3579, 0.7134, 0.3107], ["Y", 0.1244, 0.7148, 0.7986], ["Y", 0.8796, 0.7726, 0.5303], ["O", 0.5533, 0.8717, 0.7074], ["O", 0.5247, 0.2859, 0.197], ["O", 0.2846, 0.272, 0.334], ["O", 0.274, 0.886, 0.2439], ["O", 0.1552, 0.5878, 0.6518], ["O", 0.9932, 0.5633, 0.847], ["O", 0.2126, 0.1022, 0.1376], ["O", 0.4352, 0.5806, 0.6324], ["O", 0.3276, 0.4599, 0.0981], ["O", 0.544, 0.2711, 0.4549], ["O", 0.7256, 0.65, 0.82], ["O", 0.0564, 0.8221, 0.9319], ["O", 0.6277, 0.5634, 0.0566], ["Y", 0.4176, 0.163, 0.575], ["Y", 0.7569, 0.9296, 0.0361], ["O", 0.2501, 0.587, 0.8846], ["Y", 0.6698, 0.2894, 0.6256], ["O", 0.3374, 0.1232, 0.7506], ["O", 0.0068, 0.551, 0.0891], ["Y", 0.4085, 0.9602, 0.8316], ["Y", 0.8317, 0.5777, 0.9804], ["O", 0.4595, 0.4519, 0.8671], ["O", 0.0035, 0.757, 0.3916], ["O", 0.6606, 0.3349, 0.8114], ["O", 0.6732, 0.0926, 0.3153], ["O", 0.0098, 0.8418, 0.6688], ["O", 0.0473, 0.0849, 0.6881], ["O", 0.5682, 0.1364, 0.7035], ["O", 0.4849, 0.7832, 0.4339], ["O", 0.8354, 0.1132, 0.7658], ["O", 0.15, 0.3469, 0.6606], ["Y", 0.4242, 0.5934, 0.9973], ["Y", 0.9636, 0.9661, 0.8318], ["O", 0.7722, 0.8906, 0.8389], ["O", 0.1056, 0.9842, 0.3922], ["O", 0.0345, 0.8771, 0.1861], ["O", 0.8122, 0.7474, 0.0751], ["Y", 0.2795, 0.0689, 0.3271], ["O", 0.4527, 0.1139, 0.9751], ["Y", 0.3052, 0.4729, 0.7336], ["Y", 0.1291, 0.6129, 0.4612], ["Y", 0.5903, 0.5271, 0.7594], ["Ti", 0.5367, 0.1705, 0.3217], ["O", 0.5795, 0.8856, 0.9551], ["O", 0.7408, 0.7272, 0.3885], ["O", 0.4357, 0.0857, 0.218], ["O", 0.4308, 0.343, 0.6459], ["Y", 0.4626, 0.929, 0.1099], ["O", 0.0752, 0.4438, 0.3715], ["O", 0.1207, 0.3413, 0.1325], ["Y", 0.4723, 0.2543, 0.8376], ["Y", 0.8391, 0.1715, 0.365], ["O", 0.9817, 0.2127, 0.4901]]}, "run_times": ["r²SCAN and HSE06 on the channel's crystal in our DFT code (4 atoms): 11 s on 16 vCPUs (Intel Xeon).", "melt, quench and vibrations of the glass with PET-MAD, 6 runs (102 atoms): 833 to 969 s each on 4 vCPUs (Intel Xeon).", "r²SCAN relaxation of the glass in our DFT code, 6 runs (102 atoms): 126 to 508 s each on 16 vCPUs (AMD EPYC, Intel Xeon).", "levels of the glass in our DFT code, once with HSE06 and twice with dielectric-dependent PBE0, 6 runs (102 atoms): 222 to 388 s each on 16 vCPUs (AMD EPYC, Intel Xeon).", "melt and quench of the insulator on the channel with PET-MAD, 10 runs (279 atoms): 524 to 1,206 s each on 16 vCPUs (AMD EPYC, Intel Xeon).", "r²SCAN relaxation of the stack in our DFT code, 10 runs (369 atoms): 256 to 1,077 s each on 16 vCPUs (AMD EPYC, Intel Xeon)."]}